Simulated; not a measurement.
{"step": "H2O* + I* → HI* + OH*", "face": "Ir(111)", "about": "Part of a network of reactions for the thermal atomic layer deposition of Ir on itself. The slab was cut from the crystal at rev-vdW-DF2's lattice (a = 3.859 Å), and is 11.1 Å thick, with its lowest 67% of atoms held. In rev-vdW-DF2's tests of this slab with Cl, CO and an adatom, a finer k-mesh than the energies' moved an energy of adsorption by up to 0.02 eV (1.0%), a wider cell (where the site was the same) by 0.05 eV (2.3%), and more held layers by 0.06 eV (2.9%), where the percentages are of those energies' mean size.", "method": "Plane-wave PAW DFT in our DFT code. rev-vdW-DF2 made the structures and vibrations, from starts that learned potentials proposed, and r²SCAN+rVV10, optB88-vdW and RPBE are single points on those structures. optB88-vdW is close kin to rev-vdW-DF2, so their agreement shows little, and RPBE has no dispersion, so it binds large fragments too weakly. A star marks what is adsorbed. Each fragment is alone in its cell on a clean face, where a film that grows is crowded and rough. Energies are electronic, with no zero-point energy unless they say so. The slab is Ir96, with its lowest 64 atoms held, in a cell of 1.03 nm² by 27.5 Å, with a dipole correction. Its k-mesh is 2×2 shifted for structures and 3×3 shifted for energies, which are extrapolated from a Gaussian smearing of 0.2 eV. Each energy had a search for lower electronic states. rev-vdW-DF2's also tested for a magnet, and the other methods have spin only where it found one. Wavenumbers are with the slab held still, so by the reduced mass the stretch of a bond to one of its atoms is too low, by up to about half where that atom is much the lighter. Reactants and products are each at their lowest found, and apart, from runs that aren't among those timed here. Atoms count as bonded within 1.22 times the sum of their covalent radii plus 0.1 Å, and hollows of different stacking aren't told apart.", "search": "The learned potential PET-MAD began 18 scans and 40 guesses with the bonds half made, and refined the lowest, which it also tried at 24 other places. Another learned potential climbed from 32 copies of the lowest tops. DFT tried 1 of the lowest paths, and a lower one may exist. Moves between sites and conformers are taken to be faster than the step. One calculator jumped between all these structures, which is the likely cause of any warning on its trajectory's energy.", "known_errors": ["Against 15 barriers of small molecules on Ru, Rh, Ir and NiAl, derived from measurements (three are those of functionals that match molecular beams, one of them RPBE), the mean absolute error was 0.41 eV (46% of the mean size) in rev-vdW-DF2, 0.50 (55%) in r²SCAN+rVV10, 0.35 (39%) in optB88-vdW and 0.16 (18%) in RPBE. On average rev-vdW-DF2 put the 7 from the gas 0.56 eV (77%) too low, the 5 splittings on the surface 0.29 eV (31%) too low and the 3 recombinations 0.28 eV (22%) too high. In rev-vdW-DF2, 29 differences between them of over 0.2 eV (0.87 on average) were 58% off, and 86% had the right sign. So rev-vdW-DF2 missed our pass mark (0.2 eV and 25%, with differences under 50% off and 85% right in sign). RPBE met it. Trends between faces are barely tested. No measured case had a halogen, a precursor or a large ligand, or was on Mo or a silicide.", "A random 162 steps were searched again on PET-MAD alone, about three times as hard and from another seed. In rev-vdW-DF2 its top was over 0.1 eV lower (about 14% of a typical barrier) in 24, and that much higher in 11. Only 10 of the lower ones were converged saddles that lead to the products, and those were at most 0.5 eV lower.", "As a test of the program alone, VASP made r²SCAN+rVV10 single points on the same structures for 1099 steps of smaller fragments without spin. Its barriers differed from our DFT code's by a mean 0.004 eV (0.6% of their mean size), and by at most 0.03."], "outcome": "The top is a saddle that was converged on DFT's forces, with a negative curvature along its mode. DFT relaxations from its two sides gave the structures before and after it. Those could stop at 0.05 eV/Å, so either may be a shelf and no true minimum.", "top_above_the_reactants_eV": {"rev-vdW-DF2": 2.09, "r²SCAN+rVV10": 2.27, "optB88-vdW": 2.0, "RPBE": 2.09, "range": "0.27 eV, 13% of their mean size (0.27 eV without RPBE)"}, "reaction_energy_eV": {"rev-vdW-DF2": 2.02, "r²SCAN+rVV10": 2.19, "optB88-vdW": 1.94, "RPBE": 2.0, "range": "0.25 eV, 12% of their mean size (0.25 eV without RPBE)", "signs": "agree"}, "rates": {"about": "By transition-state theory, at kT/h over the highest in free energy of the top and the two sides, with no tunnelling, diffusion or count of equivalent paths. Where two fragments meet, a constant is per site, and is to be multiplied by both coverages. The adsorbate's atoms vibrate harmonically on a rigid slab, with imaginary modes and those under 50 cm⁻¹ raised to that, which understates the entropy of what is loosely bound.", "°C": [200, 300, 400], "forward": {"rev-vdW-DF2_zero_point_change_to_the_top_eV": -0.14, "rev-vdW-DF2_prefactor_over_the_top_at_300_°C_per_s": "8.7e+11", "log10_rate_constant_per_s": {"rev-vdW-DF2": [-8.9, -5.2, -2.7], "r²SCAN+rVV10": [-10.7, -6.8, -4.0], "optB88-vdW": [-7.9, -4.5, -2.0], "RPBE": [-8.8, -5.2, -2.7], "range": [2.8, 2.3, 2.0], "range_without_RPBE": [2.8, 2.3, 2.0]}}, "backward": {"rev-vdW-DF2_zero_point_change_to_the_top_eV": -0.01, "rev-vdW-DF2_prefactor_over_the_top_at_300_°C_per_s": "1.6e+12", "log10_rate_constant_per_s": {"rev-vdW-DF2": [11.6, 11.7, 11.8], "r²SCAN+rVV10": [11.5, 11.6, 11.7], "optB88-vdW": [11.7, 11.8, 11.8], "RPBE": [11.4, 11.5, 11.6], "range": [0.3, 0.3, 0.2], "range_without_RPBE": [0.2, 0.2, 0.1]}}}, "in_rev-vdW-DF2": {"apart": {"H2O*": "O to 1 Ir", "I*": "I to 3 Ir", "HI*": "I to 1 Ir", "OH*": "O to 2 Ir"}, "along_the_path": {"before": {"eV_against_the_top_on_the_structures_mesh": -2.01, "parting_O1–H2_Å": 0.98, "forming_H2–I4_Å": 3.33, "bonded": "O to 1 Ir; I to 3 Ir"}, "top": {"eV_against_the_top_on_the_structures_mesh": 0.0, "parting_O1–H2_Å": 2.17, "forming_H2–I4_Å": 1.67, "bonded": "O to 1 Ir; I to 1 Ir"}, "after": {"eV_against_the_top_on_the_structures_mesh": -0.05, "parting_O1–H2_Å": 3.37, "forming_H2–I4_Å": 1.66, "bonded": "O to 2 Ir; I to 1 Ir"}}, "at_the_top": {"bonds_to_the_slab_Å": {"O1–Ir(s)": [2.11], "I4–Ir(s)": [2.7]}, "own_bonds_Å": {"O1–H3": 0.98, "H2–I4": 1.67}, "bader_charge_e": -0.16, "bader_charges_e": {"O1": -0.97, "H2": 0.02, "H3": 0.53, "I4": 0.25}, "work_function_eV": {"clean": 5.75, "with_it": 4.92}, "d_band_centre_of_the_bonded_atoms_when_clean_eV": -2.13, "largest_move_of_a_slab_atom_Å": 0.09, "wavenumbers_cm-1": "161i 29 39 98 176 306 392 498 661 785 1876 3499", "structure_Å": "O1 0.00 0.00 1.84; H2 1.18 1.54 2.80; H3 -0.84 0.40 2.14; I4 1.89 3.05 2.77; Ir(s) 0.55 0.93 0.02; Ir(s) 1.93 3.32 0.08"}}, "run_times": ["a search for a fragment's poses with the learned potential PET-MAD (99 atoms): 118 s on 16 vCPUs (AMD EPYC).", "a search for a step's saddles with the learned potential PET-MAD (100 atoms): 2,130 s on 16 vCPUs (AMD EPYC).", "rev-vdW-DF2 search for a saddle and its ends in our DFT code, with the learned potential PET-MAD choosing the steps (100 atoms): 1,161 s on 16 vCPUs (AMD EPYC).", "rev-vdW-DF2 relaxation of a slab in our DFT code (96 atoms): 58 s on 16 vCPUs (AMD EPYC).", "rev-vdW-DF2 single point on a slab in our DFT code, with a search for lower electronic states, 3 runs (96 to 100 atoms): 30 to 849 s each on 16 vCPUs (AMD EPYC).", "r²SCAN+rVV10 single point on a slab in our DFT code, with a search for lower electronic states, 2 runs (96 to 100 atoms): 206 to 409 s each on 16 vCPUs (AMD EPYC).", "optB88-vdW single point on a slab in our DFT code, with a search for lower electronic states, 2 runs (96 to 100 atoms): 52 to 130 s each on 16 vCPUs (AMD EPYC).", "RPBE single point on a slab in our DFT code, with a search for lower electronic states, 2 runs (96 to 100 atoms): 39 to 160 s each on 16 vCPUs (AMD EPYC).", "searches for saddles and their ends with a learned potential, and not DFT (100 atoms): 32 s on one shared H100.", "rev-vdW-DF2 force constants of an adsorbate by finite differences in our DFT code (100 atoms): 906 s on 16 vCPUs (AMD EPYC)."]}